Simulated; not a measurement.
{"formula": "ScPd6Bi", "space_group": "P4/mmm", "property": "optical response and colour of a metal", "method": {"name": "r²SCAN", "program": "dft", "known_error": "In our tests on 21 metals, its reflectance near 633 nm missed the measured one by 4 percentage points in the median, but by 19 to 28 in copper, TiN and AuAl₂, and in an earlier test by 38 in VN."}, "notes": ["The spectrum is that of independent particles, without local fields or spin–orbit coupling. The free electrons' damping isn't calculated, but taken as 0.1 eV. The transitions between bands are smeared by 0.1 eV, and their lifetimes, which would smooth peaks and dips, are left out.", "A reflectance is a flat surface's at normal incidence, and the colour is that of its mirror reflection in daylight. They and ε are means over polarisations. The film is free-standing and has that mean ε, and the sunlight is AM1.5G. The sphere is far smaller than the wavelength, and a value for a range is a mean over photon energy.", "The lowest plasmon is taken as the first energy at which ε₁ rises through zero with an ε₂ under 2, or under 5 if that zero is sharp."], "structure": {"cell": {"a": 4.031, "c": 8.086}, "sites": [["Sc", "1a", 0, 0, 0], ["Pd", "1c", 0.5, 0.5, 0], ["Pd", "1d", 0.5, 0.5, 0.5], ["Pd", "4i", 0, 0.5, 0.2409], ["Bi", "1b", 0, 0, 0.5]], "relaxed_in": "r²SCAN", "starting_structure": "a calculated one from the Alexandria database"}, "values": {"unscreened_plasma_energy_of_free_electrons_eV": 3.44, "polarisation_of_plasmon_and_onset": "none, as they are those of the mean ε", "lowest_plasmon_eV": null, "interband_onset_eV": null, "reflectance_percent": {"450 nm": 61, "550 nm": 59, "633 nm": 57, "650 nm": 57}, "permittivity_at_633_nm": {"ε1": 4.5, "ε2": 28}, "interband_ε2": {"0.5 eV": 40, "0.75 eV": 36, "1 eV": 41, "1.25 eV": 31, "1.5 eV": 32, "2 eV": 28, "3 eV": 16, "5 eV": 7.3}, "colour_CIELAB": {"L*": 81, "a*": -1, "b*": -2, "C*": 2}, "sunlight_absorbed_by_an_opaque_piece_percent": 41, "daylight_through_a_10_nm_film_percent": 15, "width_of_hyperbolic_range_eV": 0.0, "absorption_of_a_small_sphere_in_water_um2_per_um3": {"400 to 700 nm": 11, "700 to 1350 nm": 3.8}, "mean_interband_ε2_from_800_to_2500_nm": 35}, "ground_state": {"method": "r²SCAN", "program": "dft", "energy_above_hull_meV_per_atom": 0, "magnetic_order": "none"}, "notes_on_the_results": {"notes": ["The mean ε₁ first rises through zero at 0.54 eV, but with an ε₂ of 45 that is too damped to count as a plasmon. The mean ε has no plasmon up to 24 eV.", "The mean ε₂ of the transitions between bands is already over 1 at 0.3 eV, the lowest energy that is looked at, so no onset is given.", "At 633 nm, depending on the polarisation, it reflects 58% across c and 54% along c, a contrast of 4 points.", "The absorption of a small sphere of it in water has no strong, clear peak between 0.5 and 5 eV, but rises to 73 μm² per μm³ by 5 eV. The sphere's plasmon needs ε₁ near −3.5 and a small ε₂.", "From 1.58 eV to 1.90 eV, ε₁ is negative for one polarisation and positive for another, and that is the widest of several such stretches. But to count as hyperbolic it has to be larger in size than ε₂ in both, and no such range is 0.05 eV wide. Within that stretch it comes nearest at 1.76 eV, where ε is 10 + 31i across c and −7.8 + 27i along c."]}, "run_times": {"this_property": ["r²SCAN single point with independent-particle optics (8 atoms, 486 k-points, 75 empty bands, k·p interpolation between the k-points): 19 min on 4 vCPUs (AMD EPYC)."]}}